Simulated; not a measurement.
{"formula": "CaNi5Sn", "space_group": "Pnma", "property": "magnetic ground state among collinear orders", "method": {"name": "r²SCAN", "program": "dft", "known_error": "On metals of V to Ni other than oxides and halides in our tests, it told rightly whether a magnet has a net moment or is an antiferromagnet in 82 of 96, made strong magnets' net moments 14% too large on average, and gave moments to 13 of 22 that have no magnetic order. Its competing phases and elements may have used any of our builds. Put on one zero, their energies agreed within 0.13 meV per atom in nine of ten, but about one magnetic run in fifty ended in another state."}, "notes": ["The moments are spins alone, and a site's is that within a sphere whose radius is about 0.4 of its atom's shortest bond.", "A label such as Ni1 counts that element's sites, in the structure's order.", "The values with spin–orbit coupling rest on a further run, with no atom moved and the spins started along c. All the others leave it out.", "Moments that are too large can reverse the polarisation's sign, as they do in iron.", "In our tests r²SCAN made most magnetic metals' net moments too large, a few by over half. A weak moment can be several times too large, and even a large one may not be real."], "caution": "Some of these results are doubtful; see the notes after them.", "values": {"magnetic_order": "ferromagnetic", "kind_of_order_is_decided_in_this_method": false, "net_moment_μB_per_formula_unit": 1.45, "magnetisation_T": 0.17, "site_moments_μB": {"Ni1": 0.3, "Ni2": 0.5, "Ni3": 0.2, "Ni4": 0.37}, "spin_polarisation_at_fermi_level_percent": -35, "with_spin_orbit": {"sizes_of_spin_moments_μB": {"Ni": {"from": 0.18, "to": 0.49}}, "net_spin_moment_μB_per_formula_unit": 1.45}, "without_it_on_the_same_k_points": {"sizes_of_spin_moments_μB": {"Ni": {"from": 0.19, "to": 0.5}}, "net_spin_moment_μB_per_formula_unit": 1.46}, "list_of_orders": [{"order": "parallel spins", "energy_meV_per_magnetic_atom": 0}, {"order": "spins opposed in none of the Ni4–Ni4 pairs at 2.40 Å, all of the Ni3–Ni3 pairs at 3.30 Å and none of the Ni4–Ni4 pairs at 4.20 Å (0.3 to 0.5 μB on only 4/5 of the Ni)", "energy_meV_per_magnetic_atom": 1.0}, {"order": "spins opposed in half of the Ni4–Ni4 pairs at 2.40 Å, half of the Ni3–Ni3 pairs at 3.30 Å and none of the Ni4–Ni4 pairs at 4.20 Å", "energy_meV_per_magnetic_atom": 2.5}]}, "structure": {"cell": {"a": 8.032, "b": 4.809, "c": 10.189}, "sites": [["Ca", "4c", 0.247, 0.25, 0.0615], ["Ni", "4c", 0.0799, 0.25, 0.5153], ["Ni", "4c", 0.1889, 0.25, 0.7422], ["Ni", "4c", 0.4546, 0.25, 0.6047], ["Ni", "8d", 0.0647, -0.0002, 0.3103], ["Sn", "4c", 0.3587, 0.25, 0.3636]], "relaxed_in": "r²SCAN", "starting_structure": "a calculated one from the Alexandria database"}, "ground_state": {"method": "r²SCAN", "program": "dft", "energy_above_hull_meV_per_atom": 43}, "notes_on_the_results": {"notes": ["By their coarse meshes of k-points, the list's energies can be several meV off.", "The polarisation is averaged over about 0.1 eV, and is negative since it favours the minority spin.", "The magnetic order is undecided, since the lowest states are too close to rank with confidence. One of them has opposed spins and no net moment, and the values are for another. DFT often gives a metal weak moments that the real one lacks, so this one's may not be real.", "This is the lowest state found from 88 collinear starts. The list's distances and energies, per magnetic atom, are from rougher runs with fewer k-points, on the structure relaxed from parallel spins. With the full k-points, and relaxed only where that promised a gain, the best other state lies 1.5 meV per magnetic atom higher. The list leaves out further states, from +7.6 up. The atoms that count as magnetic here are 4/5 of the Ni."]}}